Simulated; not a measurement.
{"material": "amorphous Hf₃₆Si₂₆Nb₂₃Y₁₅ oxide", "nominal_atomic_percent": {"Hf": 11.84, "Nb": 7.57, "O": 67.11, "Si": 8.55, "Y": 4.93}, "how_its_cells_were_made": "The learned potential PET-MAD-S 1.6 cooled 6 melts of about 99 atoms (starting temperature 4200 to 4500 K) at 93 to 99 K/ps, with its pressure corrected to DFT's, to 45% of their starting temperature, and then to 300 K in a few ps. VASP, in r²SCAN+rVV10 without spin, then relaxed each glass's atoms and volume at 0 K. Springs kept the hot anions from pairing. So fast a quench leaves more disorder than a real glass has, and the composition may really crystallise or unmix.", "cell": "Number 2 of 6. One cell's values scatter about the glass's.", "atoms_in_the_cell": {"Hf": 12, "Nb": 8, "O": 66, "Si": 8, "Y": 4}, "structure": {"method": "A learned potential's quench, last relaxed in r²SCAN+rVV10 by our DFT code.", "cubic_cell_side_angstrom": 10.922, "positions_angstrom": {"Hf": [[7.6, 8.19, 4.05], [2.74, 2.95, 6.79], [6.72, 2.68, 0.86], [1.52, 5.29, 5.13], [10.16, 7.75, 6.21], [4.95, 10.83, 6.63], [7.69, 5.0, 6.96], [9.94, 3.03, 4.66], [5.37, 10.57, 2.88], [2.53, 6.82, 7.81], [10.16, 3.57, 1.25], [2.31, 2.25, 3.21]], "Nb": [[10.04, 5.44, 9.12], [0.59, 0.2, 0.29], [9.38, 5.9, 3.08], [5.46, 2.68, 8.93], [8.53, 0.51, 2.46], [1.7, 10.32, 5.58], [9.61, 9.13, 9.69], [6.27, 2.5, 5.33]], "O": [[0.5, 3.59, 6.11], [4.71, 5.9, 2.84], [2.96, 10.23, 6.94], [4.5, 2.03, 6.13], [7.88, 5.38, 8.97], [1.9, 9.09, 4.18], [6.12, 8.5, 1.83], [7.43, 10.1, 3.44], [5.81, 8.08, 4.82], [0.24, 9.02, 10.81], [9.93, 1.7, 6.47], [8.1, 3.53, 5.51], [10.17, 8.55, 8.06], [8.37, 8.78, 5.82], [7.89, 9.0, 10.84], [3.01, 5.99, 0.88], [9.01, 4.03, 3.02], [6.86, 0.85, 6.24], [6.73, 0.59, 1.39], [2.89, 7.52, 9.64], [6.69, 6.64, 0.13], [10.45, 0.07, 9.68], [1.83, 1.13, 4.98], [0.42, 2.91, 3.03], [8.26, 4.4, 0.41], [8.5, 7.51, 2.04], [10.9, 4.55, 10.52], [6.27, 1.69, 3.72], [9.28, 1.21, 4.0], [0.24, 1.97, 0.6], [1.94, 8.23, 1.56], [7.31, 6.03, 3.7], [10.89, 9.85, 6.04], [8.64, 2.15, 1.44], [7.16, 1.98, 9.9], [5.65, 4.3, 4.79], [5.91, 4.21, 10.31], [5.82, 9.15, 7.24], [9.81, 10.6, 1.52], [8.26, 10.25, 8.71], [6.56, 6.53, 6.74], [4.65, 10.23, 0.15], [0.75, 6.18, 8.69], [1.48, 10.81, 2.23], [9.62, 7.44, 4.23], [9.45, 6.05, 7.05], [2.41, 0.57, 10.72], [9.62, 7.01, 10.15], [4.8, 1.97, 10.88], [10.51, 5.18, 4.54], [4.65, 10.66, 4.69], [6.41, 3.49, 7.5], [9.8, 3.64, 8.22], [1.28, 2.1, 7.93], [3.84, 9.33, 2.51], [3.11, 3.71, 2.17], [3.88, 1.02, 2.12], [10.64, 5.69, 1.77], [2.65, 3.54, 4.75], [5.25, 0.82, 8.49], [4.06, 7.33, 6.73], [2.2, 5.89, 3.42], [6.29, 4.01, 2.24], [3.76, 3.22, 8.52], [1.21, 7.12, 6.17], [2.62, 4.98, 6.93]], "Si": [[7.36, 7.9, 0.97], [5.99, 5.07, 3.4], [5.57, 7.77, 6.39], [3.24, 5.31, 2.32], [7.19, 5.21, 10.43], [10.81, 2.69, 7.39], [3.88, 0.73, 0.47], [2.21, 9.4, 2.61]], "Y": [[8.76, 10.76, 6.69], [1.04, 6.89, 0.11], [6.62, 10.79, 10.03], [4.08, 7.96, 0.7]]}}, "density": {"method": "The volume that VASP's r²SCAN+rVV10 gave after the learned potential's quench.", "known_error": "It was 4% from the measured density (root mean square) in 45 oxide glasses and dense films.", "g_per_cm3": 5.76}, "thermal_conductivity": {"method": "Calculated by the harmonic theory of Allen and Feldman, in r²SCAN+rVV10 without spin, by our plane-wave PAW DFT code. That relaxed the cell's atoms again at its volume, to 0.003 eV/Å, and found its force constants by perturbation theory, at 500 eV and Γ. They were interpolated to 4×4×4 wavevectors, with the long-ranged forces of the Born charges. A mode's diffusivity sums its couplings to the others by the heat flux, and we gave that sum's delta function a Gaussian's standard deviation of 1.2 meV, which is four spacings of the lower half of the modes. The modes have Bose–Einstein statistics, and the structure is frozen at every temperature. Anharmonicity, the long free paths of sound waves, any electrons' heat and a film's interfaces are left out.", "known_error": "It usually reads low, and it failed its check on films. For about 55 bulk oxide glasses at room temperature, it gave a median 0.8 of the measured value, and 0.65 to 1.1 for eight in ten. About a quarter of those were measured as diffusivities, which we multiplied by our own heat capacities. For 19 oxide and nitride films the median was 0.8 too, but that range was 0.5 to 1.6, and it predicted the changes between one laboratory's films no better than assuming none. In–Zn and In–Ga–Zn oxides read 0.45 to 0.75, and no oxide of Hf or Zr could be checked. Other temperatures are nearly unchecked, and the cold values can be much lower still, as Si₃N₄'s was at 100 K.", "cautions": ["Some of these results are doubtful; see the notes after them."], "at_300_k_w_per_m_k": 0.718, "along_x_y_and_z_at_300_k_w_per_m_k": [0.719, 0.745, 0.689], "by_temperature_w_per_m_k": {"100 K": 0.375, "150 K": 0.505, "200 K": 0.598, "250 K": 0.667, "300 K": 0.718, "400 K": 0.785, "500 K": 0.824, "600 K": 0.849}, "notes_on_the_results": {"cautions": ["In this cell, some interpolated modes away from Γ are imaginary, and are left out."]}}, "dielectric_response": {"method": "Perturbation theory in r²SCAN+rVV10 by our DFT code, on a shifted 2×2×2 mesh, with the ions' part from the harmonic modes at Γ. One soft mode can dominate that part in a cell.", "known_error": "These weren't themselves checked against measurements. In 356 oxide cells both constants were a median 2% above those of a method in VASP, whose static constant erred by about 25% against measured oxides. That one was 1.6 to 1.8 times too high for five of nine films with much La or Zr, and only 0.4 to 0.6 of the four highest measured constants, those of Nb₂O₅, SrTa₂O₆, LaLuO₃ and a bismuth borate.", "electronic_dielectric_constant": 3.78, "static_dielectric_constant": 16.8, "mean_born_charges_e": {"Hf": 4.97, "Nb": 5.47, "O": -2.25, "Si": 3.63, "Y": 3.98}}, "run_times": ["r²SCAN+rVV10 relaxation, perturbation theory with a field and Allen–Feldman sums in our DFT code (98 atoms): 595 s on 16 vCPUs (AMD EPYC)."]}